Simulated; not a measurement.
{"formula": "CaZnOS", "space_group": "P6_3mc", "property": "relaxed structure and ground state", "method": {"name": "BEEF-vdW", "program": "VASP 6.6.1", "in_general": "The crystal is relaxed with density functional theory in VASP, a plane-wave PAW code, using BEEF-vdW, a nonlocal van der Waals functional that was trained on molecules, solids and surfaces, with spin. DFT starts from a learned potential's guess (PET-MAD or PET-OMat) where that lies near the starting structure, and from the starting structure too where the guess goes far. A few collinear magnetic orders are tried wherever a moment survives, and the relaxation keeps the starting symmetry unless such an order lowers it. All this is at 0 K, for perfectly ordered crystals, without zero-point energy, spin–orbit coupling or a Hubbard U. VASP gives the energies, forces and stresses, and our own optimiser moves the atoms and the cell, with the stress corrected for the finite cutoff."}, "values": {"volume_Å3_per_atom": 18.01, "density_g_per_cm3": 3.54, "formation_energy_eV_per_atom": -1.933, "band_gap_eV": 2.81, "least_direct_gap_eV": 2.81, "magnetic_order": "none"}, "structure": {"cell": {"a": 3.791, "c": 11.577}, "sites": [["Ca", "2b", "1/3", "2/3", 0], ["Zn", "2a", 0, 0, 0.2278], ["O", "2a", 0, 0, 0.0605], ["S", "2b", "1/3", "2/3", 0.31]], "relaxed_in": "BEEF-vdW", "starting_structure": "a calculated one from the Materials Project", "before_relaxation": {"space_group": "P6_3mc", "cell": {"a": 3.779, "c": 11.515}, "sites": [["Ca", "2b", "1/3", "2/3", 0], ["Zn", "2a", 0, 0, 0.2287], ["O", "2a", 0, 0, 0.0609], ["S", "2b", "1/3", "2/3", 0.3107]]}}, "notes_on_the_results": {"notes": ["Relaxed CaZnOS: space group P6_3mc, 8 atoms in the primitive cell, 18.01 Å³ per atom, 3.54 g/cm³", "Neighbours: Ca has 3 O at 2.30 Å and 3 S at 3.10 Å [CaO₃S₃ octahedron, angles 75 to 111°; 1 more S at 3.59 Å]. Zn has 1 O at 1.94 Å and 3 S at 2.39 Å [ZnOS₃ tetrahedron, angles 105 to 114°]. O has 1 Zn at 1.94 Å and 3 Ca at 2.30 Å. S has 3 Zn at 2.39 Å and 3 Ca at 3.10 Å. The shortest Ca–Zn distance is 3.43 Å, Ca–Ca 3.79 Å and Zn–Zn 3.79 Å.", "Formation energy: −1.933 eV per atom, from fcc Ca (space group Fm-3m), hcp Zn (space group P6_3/mmc), O₂ molecules and orthorhombic S₈ (space group Fddd).", "Magnetism: no moments survive from a start with parallel spins.", "Band gap (BEEF-vdW): 2.81 eV, direct, at Γ."]}, "run_times": {"this_calculation": ["VASP, BEEF-vdW single point, 2 runs (8 atoms): 51 s (192 k-points) and 53 s (50 k-points, spin-polarised, light settings) on 16 vCPUs (AMD EPYC).", "The learned potential PET-OMat, finite-difference Hessian to precondition DFT's relaxation (8 atoms): 8 s on 4 vCPUs (Intel Xeon).", "VASP, BEEF-vdW relaxation (8 atoms, 50 k-points, 3 steps): 79 s on 16 vCPUs (AMD EPYC).", "VASP, BEEF-vdW single point with band energies (8 atoms, 72 k-points, bands at 66 k-points): 88 s on 16 vCPUs (AMD EPYC).", "Together these used 73 vCPU-minutes."]}}